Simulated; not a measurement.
{"formula": "WNiIr2", "space_group": "I4/mmm", "property": "electric field gradients and quadrupole couplings", "method": {"name": "r²SCAN", "program": "our DFT code", "known_error": "These runs use our DFT code's usual PAW data, as the ground state did."}, "notes": ["The gradients are for atoms at rest. Vzz is the tensor's principal value of largest size. A coupling is the size of eQVzz/h, for the isotope's tabulated quadrupole moment Q (Stone, IAEA, INDC(NDS)-0833, 2021).", "Spin–orbit coupling is left out, which can move the gradients at and beside W and Ir. In our tests it moved some heavy elements' by next to nothing, and Bi's in Bi₂Se₃ by over half.", "We haven't compared a gradient at W with measurement, so the known error doesn't cover it.", "The gradients are those of the magnetic state, whose order, uneven filling of the orbitals or slight distortion can give a site a gradient or an asymmetry that the structure's symmetry forbids. Where it makes a site's atoms differ, the largest is given. An NQR line leaves out the hyperfine field of that order, which would split it."], "caution": "Some of these results are doubtful; see the notes after them.", "structure": {"cell": {"a": 3.855, "c": 7.38}, "sites": [["W", "2a", 0, 0, 0], ["Ni", "2b", 0, 0, 0.5], ["Ir", "4d", 0, 0.5, 0.25]], "relaxed_in": "r²SCAN", "starting_structure": "a calculated one from the Alexandria database"}, "values": {"sites": {"W": {"Vzz_1e21_V_per_m2": -6.9, "asymmetry": 0.0}, "Ni": {"Vzz_1e21_V_per_m2": -0.9, "asymmetry": 0.0, "isotope": "61Ni", "quadrupole_coupling_size_MHz": 3.51, "highest_NQR_line_MHz": 1.76}, "Ir": {"Vzz_1e21_V_per_m2": 3.51, "asymmetry": 0.0, "Vzz_axis": "along c", "isotope": "191Ir", "quadrupole_coupling_size_MHz": 69.2, "highest_NQR_line_MHz": 34.6}}}, "ground_state": {"method": "r²SCAN", "program": "our DFT code", "energy_above_hull_meV_per_atom": 48, "magnetic_order": "ferromagnetic", "kind_of_order_is_decided_in_this_method": false}, "notes_on_the_results": {"notes": ["By Löwdin's projections in our DFT code, Ir's d orbitals hold 7.92 electrons, and dxy + dx²−y² − (dxz + dyz)/2 − dz² is −0.06, with z along the axis of Vzz. These counts move charge from anions to cations, so they compare only between sites with like neighbours, and to about 0.03 electron. A positive imbalance makes Vzz more positive, but uneven p orbitals, which aren't counted, often outweigh it.", "The gradient at Ir is less sure than the known error says.", "The gradient at Ni is less sure than the known error says. In our repeats of gradients over 0.3 × 10²¹ V/m² that passed our other checks, our DFT code's and VASP's sizes differed by over a quarter at 17 of 48 sites of Ni, against 4% of the sites of most other elements.", "At W and Ni, a coarser mesh of k-points may change the gradient by up to a quarter, or by 0.04 × 10²¹ V/m² where it is small.", "The remaining notes are on the crystal's structure and ground state.", "The crystal lies 48 meV per atom above another structure of this formula, one from our own calculations in space group Pmmn.", "The magnetic order is undecided, since the lowest states are too close to rank with confidence. DFT often gives a metal weak moments that the real one lacks, so this one's may not be real.", "We don't give the band gap with spin–orbit coupling, which is in doubt."]}, "run_times": {"this_property": ["Our DFT code, r²SCAN single point with electric field gradients (4 atoms, 18,000 k-points, spin-polarised): 1.9 min on 16 vCPUs (Intel Xeon).", "Our DFT code, r²SCAN single point with electric field gradients on a coarser k-mesh as a check (4 atoms, 7,776 k-points, spin-polarised): 88 s on 4 vCPUs (Intel Xeon).", "Our DFT code, r²SCAN single point (4 atoms, 3,888 k-points, spin-polarised): 2.9 min on 4 vCPUs (Intel Xeon).", "Together these used 48 vCPU-minutes."]}}